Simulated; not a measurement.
{"material": "amorphous Mg₀.₆B₀.₄O₁.₂ on Si", "family": "amorphous insulators on silicon, germanium and other cubic channels", "design": {"channel": "Si", "host": "Mg", "guest": "B", "share": 0.4, "nitrogen": 0}, "what": "one periodic stack of amorphous Mg₀.₆B₀.₄O₁.₂ and Si(001), with two interfaces", "formula": "Mg39B26O94Si88", "method": "A stack is periodic, with two abrupt interfaces on Si(001), and has no native oxide, interlayer, hydrogen or fixed charge. The insulator has just enough extra anions to take the electrons of the faces' cut bonds. The insulator was melted and quenched between the faces by the learned potential PET-MAD, with every mass set to 25 u, under restraints that keep the channel whole, its back bonds free of anions, the anions apart and the film unpolarised. Then r²SCAN relaxed it for up to about eight steps at one k-point, with the channel's inner planes held, and lined up the two sides by the potentials at their atoms. The insulator's edges are medians over 6 cells of the glass alone, which PET-MAD quenched and r²SCAN relaxed. They are from PBE0 with 1/ε∞ of exact exchange, in one snapshot of PET-MAD's zero-point and 300 K vibrations. The channel's edges are HSE06's at r²SCAN's lattice, with the valence edge raised as spin–orbit coupling raises r²SCAN's. The code is our DFT code, but for the channel's lattice and spin–orbit shift and the glass's ε∞, which are VASP's.", "check_against_measurements": {"summary": "This method failed its check, against internal photoemission from one group on 12 channels and photoemission from seven groups on silicon. Between channels, a change in the insulator's conduction edge over the channel's valence edge was 0.68 eV off (root mean square), where 0.5 was allowed and predicting no change gives 0.70. A change of insulator was 0.69 eV off for electrons, against 0.64, and 0.87 for holes, against 0.92. Without silica, both were about twice as far off as predicting no change. Against internal photoemission, the conduction edges of insulators other than silica lay 0.5 eV too low on silicon, on average, and 0.5 eV too high on germanium. Barriers for holes were 0.7 eV too high on average, and Al₂O₃'s and HfO₂'s on silicon 0.9 to 2.3 eV too high. Nine of the alloy channels weren't compared, SiGe among them. The channel's gap, which the barrier for electrons subtracts, is unchecked, as are the density, the permittivity and the bonds.", "properties": {}}, "caveats": ["The potential feels no long-range field, and it sets where the ions near the interface end up, and so the interface's dipole. Melting eight pairs again in r²SCAN moved their mean barriers by up to 0.7 eV, and the standard errors leave that out.", "A stack has a gap if r²SCAN gives it over 0.3 eV at its one k-point. The others are averaged in, and the mean is unsound if they are the majority.", "By our own rule, a cell is partly crystallised if its cations' strongest Bragg peak is over half a perfect crystal's. Glassy ones have 0.15 to 0.4 of it, and some lie between.", "The hybrid's gaps of these glasses can miss those of real films by about 2 eV either way. Silica's is 9.9 eV against a measured 8.9 (Afanas'ev and Stesmans, 2000)."], "against_photoemission": "This very pair wasn't compared. In the check's MgO on Si, the insulator's conduction edge over the channel's valence edge is 0.80 eV below one group's measured value, and the barrier for holes is 0.31 eV above what follows from that group's gap of the insulator. This design may miss by another amount.", "this_stack": {"electron_barrier_ev": 1.866, "hole_barrier_ev": 4.519, "r2scan_gap_at_one_k_point_ev": 1.145}, "mean_of_all_stacks": {"electron_barrier_ev": 1.931, "hole_barrier_ev": 4.452, "percent_with_a_gap": 100.0}, "partly_crystallised": false, "strongest_bragg_peak_of_the_cations": 0.154, "mean_atom_of_the_channel_faces": {"bonds_to_insulator_anions": 2.0, "bonds_to_insulator_cations": 0.125, "bonds_along_the_face": 0.0, "share_with_under_four_bonds": 0.0}, "largest_force_left_ev_angstrom": 0.129, "quench_ps": 14.4, "structure_from_learned_potential": {"lattice_angstrom": [[10.88, 0.0, 0.0], [0.0, 10.88, 0.0], [0.0, 0.0, 31.943]], "sites_fractional": [["Si", 0.0277, 0.0161, 0.4254], ["Si", 0.2224, 0.2298, 0.4213], ["Si", 0.9921, 0.4673, 0.4318], ["Si", 0.2808, 0.7691, 0.4201], ["Si", 0.4727, 0.99, 0.4236], ["Si", 0.7845, 0.2566, 0.4351], ["Si", 0.5165, 0.5313, 0.43], ["Si", 0.7231, 0.7485, 0.4296], ["Si", 0.1151, 0.3722, 0.3806], ["Si", 0.3681, 0.1254, 0.3798], ["Si", 0.1273, 0.8726, 0.3824], ["Si", 0.3862, 0.6255, 0.3799], ["Si", 0.6307, 0.3733, 0.3925], ["Si", 0.8794, 0.1246, 0.385], ["Si", 0.6206, 0.8805, 0.3829], ["Si", 0.8763, 0.6242, 0.3922], ["Si", 0.9964, 0.2463, 0.3389], ["Si", 0.2472, 0.9981, 0.3386], ["Si", 0.9953, 0.7455, 0.3435], ["Si", 0.2501, 0.4991, 0.3411], ["Si", 0.5043, 0.2554, 0.3435], ["Si", 0.7519, 0.0019, 0.3417], ["Si", 0.5041, 0.754, 0.3384], ["Si", 0.7508, 0.4999, 0.3453], ["Si", 0.125, 0.125, 0.298], ["Si", 0.375, 0.375, 0.298], ["Si", 0.125, 0.625, 0.298], ["Si", 0.375, 0.875, 0.298], ["Si", 0.625, 0.125, 0.298], ["Si", 0.875, 0.375, 0.298], ["Si", 0.625, 0.625, 0.298], ["Si", 0.875, 0.875, 0.298], ["Si", 0.0, 0.0, 0.2554], ["Si", 0.25, 0.25, 0.2554], ["Si", 0.0, 0.5, 0.2554], ["Si", 0.25, 0.75, 0.2554], ["Si", 0.5, 0.0, 0.2554], ["Si", 0.75, 0.25, 0.2554], ["Si", 0.5, 0.5, 0.2554], ["Si", 0.75, 0.75, 0.2554], ["Si", 0.125, 0.375, 0.2129], ["Si", 0.375, 0.125, 0.2129], ["Si", 0.125, 0.875, 0.2129], ["Si", 0.375, 0.625, 0.2129], ["Si", 0.625, 0.375, 0.2129], ["Si", 0.875, 0.125, 0.2129], ["Si", 0.625, 0.875, 0.2129], ["Si", 0.875, 0.625, 0.2129], ["Si", 0.0, 0.25, 0.1703], ["Si", 0.25, 0.0, 0.1703], ["Si", 0.0, 0.75, 0.1703], ["Si", 0.25, 0.5, 0.1703], ["Si", 0.5, 0.25, 0.1703], ["Si", 0.75, 0.0, 0.1703], ["Si", 0.5, 0.75, 0.1703], ["Si", 0.75, 0.5, 0.1703], ["Si", 0.125, 0.125, 0.1277], ["Si", 0.375, 0.375, 0.1277], ["Si", 0.125, 0.625, 0.1277], ["Si", 0.375, 0.875, 0.1277], ["Si", 0.625, 0.125, 0.1277], ["Si", 0.875, 0.375, 0.1277], ["Si", 0.625, 0.625, 0.1277], ["Si", 0.875, 0.875, 0.1277], ["Si", 0.005, 0.993, 0.0826], ["Si", 0.2467, 0.2541, 0.0856], ["Si", 0.9923, 0.5013, 0.0844], ["Si", 0.2538, 0.7494, 0.0835], ["Si", 0.4985, 0.9994, 0.0863], ["Si", 0.7577, 0.245, 0.0839], ["Si", 0.4974, 0.4976, 0.085], ["Si", 0.7528, 0.7484, 0.0842], ["Si", 0.1099, 0.3683, 0.0431], ["Si", 0.378, 0.1312, 0.0454], ["Si", 0.1382, 0.8742, 0.0373], ["Si", 0.3688, 0.6145, 0.0403], ["Si", 0.6279, 0.3731, 0.0445], ["Si", 0.8774, 0.1126, 0.0385], ["Si", 0.6162, 0.868, 0.0444], ["Si", 0.8756, 0.6266, 0.038], ["Si", 0.0236, 0.2166, 0.996], ["Si", 0.2573, 0.0261, 0.9968], ["Si", 0.0297, 0.7281, 0.996], ["Si", 0.2181, 0.5028, 0.0003], ["Si", 0.5227, 0.2315, 0.0017], ["Si", 0.7186, 0.0066, 0.0005], ["Si", 0.5077, 0.729, 0.9992], ["Si", 0.7172, 0.5192, 0.9998], ["O", 0.3929, 0.4343, 0.88], ["B", 0.9337, 0.7006, 0.7456], ["O", 0.978, 0.1803, 0.6671], ["Mg", 0.7447, 0.545, 0.7111], ["B", 0.4151, 0.5592, 0.8857], ["O", 0.5988, 0.2262, 0.563], ["O", 0.066, 0.3864, 0.6788], ["Mg", 0.6857, 0.7988, 0.7681], ["B", 0.9684, 0.493, 0.8773], ["O", 0.1809, 0.2229, 0.6478], ["B", 0.3343, 0.9043, 0.5215], ["O", 0.814, 0.2975, 0.8014], ["Mg", 0.2599, 0.4718, 0.4823], ["B", 0.9406, 0.0254, 0.5761], ["B", 0.8891, 0.7024, 0.8653], ["O", 0.1117, 0.9788, 0.8057], ["Mg", 0.3373, 0.2605, 0.6732], ["O", 0.2855, 0.9115, 0.7674], ["O", 0.5269, 0.5241, 0.6342], ["O", 0.1367, 0.1145, 0.4419], ["Mg", 0.7703, 0.4252, 0.8426], ["B", 0.6907, 0.266, 0.6915], ["O", 0.7515, 0.1527, 0.8881], ["Mg", 0.5694, 0.0473, 0.7368], ["O", 0.3109, 0.2139, 0.7994], ["O", 0.444, 0.8419, 0.5253], ["O", 0.6479, 0.2757, 0.6495], ["Mg", 0.7697, 0.2169, 0.5411], ["B", 0.6114, 0.5839, 0.789], ["O", 0.9669, 0.2468, 0.9504], ["Mg", 0.4435, 0.1081, 0.5723], ["B", 0.6179, 0.9539, 0.6154], ["O", 0.948, 0.6912, 0.6329], ["O", 0.8369, 0.89, 0.6837], ["O", 0.4557, 0.8007, 0.9586], ["O", 0.5771, 0.7181, 0.5637], ["O", 0.8087, 0.5222, 0.6204], ["Mg", 0.2191, 0.4384, 0.9016], ["Mg", 0.6206, 0.7301, 0.8745], ["Mg", 0.4162, 0.8035, 0.7927], ["Mg", 0.8706, 0.8825, 0.9227], ["O", 0.9831, 0.9683, 0.4714], ["O", 0.3147, 0.493, 0.6176], ["Mg", 0.5587, 0.4286, 0.9257], ["O", 0.2683, 0.8401, 0.8371], ["Mg", 0.3906, 0.1738, 0.4892], ["O", 0.9299, 0.9869, 0.617], ["O", 0.3191, 0.6415, 0.8864], ["Mg", 0.1242, 0.0052, 0.5112], ["O", 0.6149, 0.646, 0.4481], ["Mg", 0.6589, 0.3133, 0.7698], ["Mg", 0.0269, 0.4394, 0.7354], ["B", 0.5108, 0.8436, 0.6956], ["O", 0.9292, 0.0274, 0.8894], ["Mg", 0.2914, 0.7907, 0.6464], ["O", 0.7469, 0.6807, 0.6661], ["B", 0.2454, 0.7085, 0.5039], ["O", 0.3957, 0.4329, 0.6847], ["Mg", 0.9468, 0.9084, 0.8193], ["Mg", 0.4451, 0.5842, 0.717], ["O", 0.2187, 0.2534, 0.8918], ["O", 0.3762, 0.8762, 0.4379], ["O", 0.4348, 0.4984, 0.4691], ["O", 0.5431, 0.1681, 0.8594], ["O", 0.256, 0.4179, 0.9608], ["B", 0.9353, 0.2614, 0.8], ["O", 0.3416, 0.0279, 0.9538], ["O", 0.7089, 0.3708, 0.7131], ["O", 0.9007, 0.5791, 0.7397], ["O", 0.635, 0.4696, 0.8034], ["O", 0.4586, 0.171, 0.6329], ["O", 0.5114, 0.066, 0.4642], ["O", 0.9924, 0.7617, 0.8535], ["Mg", 0.8349, 0.0676, 0.6651], ["B", 0.8918, 0.4401, 0.5934], ["O", 0.2814, 0.291, 0.4625], ["Mg", 0.1341, 0.1625, 0.7933], ["Mg", 0.1322, 0.5016, 0.6331], ["O", 0.5298, 0.4352, 0.5574], ["O", 0.7036, 0.1509, 0.7081], ["B", 0.582, 0.1724, 0.635], ["O", 0.6089, 0.1106, 0.9865], ["B", 0.1298, 0.6584, 0.7064], ["O", 0.793, 0.7627, 0.883], ["O", 0.5065, 0.2067, 0.7626], ["O", 0.7815, 0.9986, 0.8346], ["O", 0.7355, 0.8282, 0.474], ["Mg", 0.3696, 0.8129, 0.8989], ["O", 0.1543, 0.1391, 0.9837], ["Mg", 0.8128, 0.9942, 0.4908], ["O", 0.8422, 0.0471, 0.5496], ["Mg", 0.4063, 0.571, 0.5696], ["O", 0.3994, 0.2616, 0.5408], ["O", 0.1761, 0.6655, 0.6676], ["O", 0.1693, 0.5654, 0.7333], ["O", 0.982, 0.7938, 0.9553], ["O", 0.3178, 0.0274, 0.5259], ["B", 0.3793, 0.1978, 0.7634], ["O", 0.1781, 0.5782, 0.8063], ["O", 0.0386, 0.7398, 0.721], ["O", 0.2277, 0.835, 0.5166], ["O", 0.5316, 0.5911, 0.8976], ["B", 0.4838, 0.8108, 0.5694], ["O", 0.4532, 0.9525, 0.6985], ["O", 0.5608, 0.9255, 0.7838], ["O", 0.0859, 0.492, 0.4682], ["O", 0.8716, 0.7823, 0.7702], ["O", 0.0796, 0.5347, 0.8865], ["Mg", 0.5346, 0.9608, 0.9418], ["O", 0.4545, 0.7393, 0.6807], ["Mg", 0.0991, 0.0698, 0.6289], ["O", 0.1271, 0.6157, 0.985], ["O", 0.0612, 0.05, 0.5646], ["O", 0.881, 0.3698, 0.4447], ["B", 0.6455, 0.2192, 0.8757], ["O", 0.6088, 0.6076, 0.7457], ["O", 0.7275, 0.9415, 0.9549], ["B", 0.0703, 0.2659, 0.6655], ["B", 0.2367, 0.5989, 0.7714], ["B", 0.8436, 0.6353, 0.6377], ["B", 0.7342, 0.8245, 0.6741], ["Mg", 0.5731, 0.693, 0.6279], ["B", 0.4103, 0.481, 0.645], ["Mg", 0.0017, 0.8395, 0.6609], ["Mg", 0.2772, 0.9906, 0.712], ["Mg", 0.5943, 0.7448, 0.5037], ["Mg", 0.5937, 0.9978, 0.8383], ["O", 0.924, 0.3766, 0.8811], ["O", 0.5997, 0.6893, 0.8132], ["Mg", 0.2949, 0.2326, 0.9476], ["O", 0.2763, 0.6141, 0.5279], ["O", 0.6372, 0.8407, 0.7074], ["O", 0.6614, 0.3407, 0.885], ["O", 0.3956, 0.7635, 0.5976], ["O", 0.3161, 0.1654, 0.7269], ["O", 0.0107, 0.4521, 0.5933], ["Mg", 0.6572, 0.4149, 0.6028], ["O", 0.0154, 0.2906, 0.7677], ["O", 0.6569, 0.0679, 0.6298], ["Mg", 0.3722, 0.2642, 0.8545], ["O", 0.177, 0.9296, 0.6623], ["O", 0.3524, 0.6462, 0.7648], ["Mg", 0.0364, 0.2024, 0.8895], ["O", 0.8143, 0.3584, 0.5744], ["O", 0.4735, 0.2884, 0.9575], ["O", 0.2334, 0.6926, 0.4614], ["O", 0.5276, 0.8887, 0.8826], ["Mg", 0.1579, 0.6783, 0.8543], ["B", 0.2183, 0.9116, 0.8039], ["Mg", 0.8169, 0.3149, 0.9257], ["O", 0.8761, 0.5729, 0.8603], ["B", 0.5085, 0.3141, 0.5519], ["O", 0.9898, 0.19, 0.8302], ["O", 0.7304, 0.4411, 0.9566], ["O", 0.7673, 0.177, 0.4781], ["B", 0.825, 0.0599, 0.8687], ["O", 0.6647, 0.8517, 0.6334], ["O", 0.6126, 0.6238, 0.9871], ["O", 0.5303, 0.943, 0.585]]}, "structure_after_r2scan": {"lattice_angstrom": [[10.88, 0.0, 0.0], [0.0, 10.88, 0.0], [0.0, 0.0, 31.943]], "sites_fractional": [["Si", 0.0272, 0.0219, 0.4245], ["Si", 0.2223, 0.2347, 0.4205], ["Si", 0.9906, 0.473, 0.4302], ["Si", 0.2812, 0.7749, 0.4188], ["Si", 0.4735, 0.9936, 0.4229], ["Si", 0.7837, 0.2642, 0.4337], ["Si", 0.5161, 0.5368, 0.4299], ["Si", 0.7229, 0.7532, 0.4285], ["Si", 0.1142, 0.3758, 0.38], ["Si", 0.3682, 0.1292, 0.3796], ["Si", 0.126, 0.8764, 0.3823], ["Si", 0.3852, 0.6282, 0.3797], ["Si", 0.6292, 0.3775, 0.3928], ["Si", 0.8783, 0.1292, 0.3846], ["Si", 0.6205, 0.8838, 0.3823], ["Si", 0.8759, 0.6289, 0.392], ["Si", 0.9977, 0.2478, 0.3384], ["Si", 0.2484, 0.9998, 0.3386], ["Si", 0.996, 0.747, 0.3429], ["Si", 0.2507, 0.5, 0.3407], ["Si", 0.5054, 0.2572, 0.3431], ["Si", 0.7529, 0.0033, 0.3412], ["Si", 0.5045, 0.755, 0.3382], ["Si", 0.7513, 0.5017, 0.3452], ["Si", 0.125, 0.125, 0.298], ["Si", 0.375, 0.375, 0.298], ["Si", 0.125, 0.625, 0.298], ["Si", 0.375, 0.875, 0.298], ["Si", 0.625, 0.125, 0.298], ["Si", 0.875, 0.375, 0.298], ["Si", 0.625, 0.625, 0.298], ["Si", 0.875, 0.875, 0.298], ["Si", 0.0, 0.0, 0.2554], ["Si", 0.25, 0.25, 0.2554], ["Si", 0.0, 0.5, 0.2554], ["Si", 0.25, 0.75, 0.2554], ["Si", 0.5, 0.0, 0.2554], ["Si", 0.75, 0.25, 0.2554], ["Si", 0.5, 0.5, 0.2554], ["Si", 0.75, 0.75, 0.2554], ["Si", 0.125, 0.375, 0.2129], ["Si", 0.375, 0.125, 0.2129], ["Si", 0.125, 0.875, 0.2129], ["Si", 0.375, 0.625, 0.2129], ["Si", 0.625, 0.375, 0.2129], ["Si", 0.875, 0.125, 0.2129], ["Si", 0.625, 0.875, 0.2129], ["Si", 0.875, 0.625, 0.2129], ["Si", 0.0, 0.25, 0.1703], ["Si", 0.25, 0.0, 0.1703], ["Si", 0.0, 0.75, 0.1703], ["Si", 0.25, 0.5, 0.1703], ["Si", 0.5, 0.25, 0.1703], ["Si", 0.75, 0.0, 0.1703], ["Si", 0.5, 0.75, 0.1703], ["Si", 0.75, 0.5, 0.1703], ["Si", 0.125, 0.125, 0.1277], ["Si", 0.375, 0.375, 0.1277], ["Si", 0.125, 0.625, 0.1277], ["Si", 0.375, 0.875, 0.1277], ["Si", 0.625, 0.125, 0.1277], ["Si", 0.875, 0.375, 0.1277], ["Si", 0.625, 0.625, 0.1277], ["Si", 0.875, 0.875, 0.1277], ["Si", 0.0031, 0.9957, 0.0833], ["Si", 0.2497, 0.2501, 0.0846], ["Si", 0.9948, 0.4998, 0.0847], ["Si", 0.2515, 0.7522, 0.0841], ["Si", 0.4984, 0.0, 0.0859], ["Si", 0.7572, 0.2459, 0.0844], ["Si", 0.497, 0.4981, 0.0855], ["Si", 0.7555, 0.7474, 0.0854], ["Si", 0.1167, 0.371, 0.043], ["Si", 0.3758, 0.1245, 0.0417], ["Si", 0.1322, 0.8772, 0.0384], ["Si", 0.3718, 0.6215, 0.0419], ["Si", 0.6258, 0.3708, 0.0452], ["Si", 0.8813, 0.12, 0.0385], ["Si", 0.6248, 0.8718, 0.0463], ["Si", 0.8773, 0.6264, 0.0392], ["Si", 0.0286, 0.2244, 0.9958], ["Si", 0.2467, 0.018, 0.9939], ["Si", 0.0275, 0.7308, 0.9974], ["Si", 0.2221, 0.5132, 0.0021], ["Si", 0.5228, 0.2307, 0.0008], ["Si", 0.7248, 0.0118, 0.0022], ["Si", 0.5181, 0.7325, 0.003], ["Si", 0.7199, 0.5184, 0.003], ["O", 0.3908, 0.4568, 0.8792], ["B", 0.9217, 0.6962, 0.7401], ["O", 0.9825, 0.1858, 0.6672], ["Mg", 0.7353, 0.5513, 0.7078], ["B", 0.4157, 0.5797, 0.8877], ["O", 0.6023, 0.2378, 0.5639], ["O", 0.0804, 0.3864, 0.68], ["Mg", 0.6759, 0.803, 0.7665], ["B", 0.9704, 0.5138, 0.8755], ["O", 0.187, 0.2221, 0.6472], ["B", 0.3334, 0.9122, 0.5201], ["O", 0.8144, 0.3049, 0.8031], ["Mg", 0.258, 0.4809, 0.4796], ["B", 0.9406, 0.0355, 0.5744], ["B", 0.8878, 0.7214, 0.8618], ["O", 0.1185, 0.003, 0.8053], ["Mg", 0.3411, 0.2684, 0.6731], ["O", 0.2814, 0.9219, 0.764], ["O", 0.533, 0.5339, 0.6362], ["O", 0.1371, 0.1194, 0.4416], ["Mg", 0.7706, 0.4416, 0.8418], ["B", 0.6882, 0.2732, 0.6907], ["O", 0.7472, 0.171, 0.8951], ["Mg", 0.5696, 0.053, 0.7355], ["O", 0.3172, 0.2317, 0.8003], ["O", 0.4426, 0.8491, 0.524], ["O", 0.6489, 0.2856, 0.6484], ["Mg", 0.7724, 0.2291, 0.54], ["B", 0.6048, 0.5914, 0.7879], ["O", 0.9741, 0.2623, 0.9502], ["Mg", 0.4405, 0.1174, 0.5709], ["B", 0.6158, 0.9652, 0.6135], ["O", 0.9384, 0.712, 0.6282], ["O", 0.831, 0.9048, 0.6821], ["O", 0.4788, 0.8068, 0.9616], ["O", 0.5753, 0.7266, 0.5628], ["O", 0.8098, 0.531, 0.6227], ["Mg", 0.2208, 0.4644, 0.9019], ["Mg", 0.6142, 0.7429, 0.8728], ["Mg", 0.4087, 0.8126, 0.7926], ["Mg", 0.8737, 0.8822, 0.923], ["O", 0.9816, 0.975, 0.4706], ["O", 0.3227, 0.5008, 0.6159], ["Mg", 0.5644, 0.4461, 0.9287], ["O", 0.2613, 0.8492, 0.8328], ["Mg", 0.3951, 0.1834, 0.487], ["O", 0.9285, 0.9999, 0.6156], ["O", 0.3208, 0.6645, 0.8899], ["Mg", 0.1244, 0.0142, 0.5089], ["O", 0.6151, 0.6513, 0.4473], ["Mg", 0.6602, 0.3205, 0.7703], ["Mg", 0.0262, 0.4428, 0.7344], ["B", 0.5051, 0.8565, 0.6939], ["O", 0.9232, 0.0387, 0.8926], ["Mg", 0.2859, 0.7966, 0.6447], ["O", 0.7437, 0.6945, 0.6654], ["B", 0.2428, 0.7162, 0.5026], ["O", 0.3937, 0.4426, 0.6841], ["Mg", 0.9637, 0.9657, 0.8341], ["Mg", 0.4381, 0.5964, 0.7161], ["O", 0.2203, 0.275, 0.8922], ["O", 0.3772, 0.88, 0.4374], ["O", 0.4359, 0.5066, 0.4701], ["O", 0.5436, 0.184, 0.8615], ["O", 0.2627, 0.4372, 0.9607], ["B", 0.9353, 0.2687, 0.8021], ["O", 0.3096, 0.9815, 0.9494], ["O", 0.7042, 0.3765, 0.7132], ["O", 0.8986, 0.5725, 0.7326], ["O", 0.635, 0.4784, 0.8022], ["O", 0.4593, 0.1826, 0.6312], ["O", 0.5131, 0.0692, 0.4638], ["O", 0.9896, 0.7881, 0.8526], ["Mg", 0.8338, 0.0793, 0.6636], ["B", 0.8941, 0.4495, 0.5958], ["O", 0.2824, 0.2987, 0.4613], ["Mg", 0.1415, 0.182, 0.7944], ["Mg", 0.1434, 0.5016, 0.6341], ["O", 0.5324, 0.4456, 0.5578], ["O", 0.7028, 0.1572, 0.7063], ["B", 0.5832, 0.1841, 0.6321], ["O", 0.6108, 0.1102, 0.9856], ["B", 0.1236, 0.665, 0.705], ["O", 0.7889, 0.773, 0.8809], ["O", 0.5102, 0.2124, 0.7628], ["O", 0.7708, 0.0209, 0.8403], ["O", 0.7352, 0.8349, 0.4726], ["Mg", 0.3651, 0.8358, 0.9123], ["O", 0.1577, 0.1446, 0.9811], ["Mg", 0.8107, 0.003, 0.4891], ["O", 0.8429, 0.0588, 0.5479], ["Mg", 0.4056, 0.579, 0.5662], ["O", 0.4051, 0.271, 0.539], ["O", 0.1742, 0.6675, 0.6666], ["O", 0.1623, 0.5764, 0.7339], ["O", 0.9832, 0.7922, 0.9552], ["O", 0.3179, 0.0356, 0.5248], ["B", 0.3829, 0.2091, 0.764], ["O", 0.1763, 0.5886, 0.8073], ["O", 0.0281, 0.7434, 0.7169], ["O", 0.2266, 0.8433, 0.5148], ["O", 0.5333, 0.6059, 0.9], ["B", 0.4815, 0.8198, 0.5679], ["O", 0.4489, 0.9661, 0.6966], ["O", 0.557, 0.9346, 0.784], ["O", 0.0836, 0.4982, 0.4671], ["O", 0.8499, 0.7691, 0.7628], ["O", 0.0792, 0.5577, 0.8868], ["Mg", 0.5613, 0.9578, 0.9414], ["O", 0.4485, 0.7515, 0.6796], ["Mg", 0.0996, 0.0751, 0.6267], ["O", 0.1284, 0.6219, 0.9865], ["O", 0.0621, 0.0567, 0.5629], ["O", 0.8803, 0.3762, 0.4442], ["B", 0.6437, 0.2371, 0.8786], ["O", 0.6016, 0.6149, 0.7445], ["O", 0.7398, 0.9452, 0.9568], ["B", 0.0781, 0.2671, 0.6658], ["B", 0.2313, 0.6097, 0.7716], ["B", 0.8402, 0.6501, 0.6367], ["B", 0.7297, 0.8367, 0.6731], ["Mg", 0.5669, 0.7052, 0.627], ["B", 0.4152, 0.49, 0.6445], ["Mg", 0.9946, 0.8518, 0.6598], ["Mg", 0.2729, 0.0035, 0.7098], ["Mg", 0.5945, 0.752, 0.5023], ["Mg", 0.5846, 0.0116, 0.8385], ["O", 0.9266, 0.3963, 0.8802], ["O", 0.5879, 0.6959, 0.8122], ["Mg", 0.2901, 0.2604, 0.9492], ["O", 0.2709, 0.6221, 0.5273], ["O", 0.6308, 0.8531, 0.7063], ["O", 0.6617, 0.3595, 0.8849], ["O", 0.3936, 0.7737, 0.5965], ["O", 0.3172, 0.1781, 0.7279], ["O", 0.013, 0.4616, 0.5969], ["Mg", 0.6598, 0.4268, 0.6029], ["O", 0.0177, 0.3028, 0.7712], ["O", 0.6573, 0.079, 0.627], ["Mg", 0.3765, 0.2861, 0.8557], ["O", 0.1732, 0.9357, 0.6607], ["O", 0.3465, 0.6567, 0.764], ["Mg", 0.041, 0.2292, 0.8905], ["O", 0.8178, 0.3701, 0.5751], ["O", 0.4744, 0.2918, 0.9567], ["O", 0.2334, 0.6977, 0.4602], ["O", 0.5242, 0.901, 0.8838], ["Mg", 0.1598, 0.7004, 0.8533], ["B", 0.217, 0.9248, 0.8009], ["Mg", 0.8225, 0.3297, 0.9262], ["O", 0.8816, 0.5909, 0.8553], ["B", 0.5122, 0.3245, 0.5517], ["O", 0.9886, 0.1928, 0.8321], ["O", 0.735, 0.447, 0.9586], ["O", 0.7654, 0.1873, 0.4774], ["B", 0.8137, 0.0762, 0.8751], ["O", 0.6588, 0.863, 0.6325], ["O", 0.6133, 0.62, 0.9897], ["O", 0.5285, 0.9537, 0.583]]}, "definitions": "The barrier for holes is the channel's valence edge less the insulator's, and that for electrons is the insulator's conduction edge less the channel's. By our own rule, the glass's valence edge passes over one filled level for every 20 anions, which in oxides usually puts it 0.2 to 0.7 eV under the highest, and with nitrogen can put it further. Its conduction edge passes over up to as many empty levels that are spread over fewer than ten atoms.", "run_times": ["r²SCAN and HSE06 on the channel's crystal in our DFT code (8 atoms): 26 s on 16 vCPUs (Intel Xeon).", "melt, quench and vibrations of the glass with PET-MAD, 6 runs (132 atoms): 3,853 to 4,611 s each on 4 vCPUs (AMD EPYC).", "r²SCAN relaxation of the glass in our DFT code, 6 runs (132 atoms): 146 to 517 s each on 16 vCPUs (AMD EPYC, Intel Xeon).", "levels of the glass in our DFT code, once with HSE06 and twice with dielectric-dependent PBE0, 6 runs (132 atoms): 343 to 592 s each on 16 vCPUs (Intel Xeon).", "melt and quench of the insulator on the channel with PET-MAD, 10 runs (247 atoms): 493 to 1,513 s each on 16 vCPUs (AMD EPYC, Intel Xeon).", "r²SCAN relaxation of the stack in our DFT code, 10 runs (247 atoms): 98 to 249 s each on 16 vCPUs (AMD EPYC, Intel Xeon)."]}